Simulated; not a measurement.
{"subject": "A step of wet etching: the Si–O bond of Si(OH)₃–OSiH₃, attacked in water by OH⁻, with no further water molecules", "context": "The cluster is a free molecule that stands for one site of SiO₂, with no lattice to hold it. The etchant is met in TMAH, KOH and ammonia baths. Clusters and etchants are crossed systematically, so this needn't be a workable etch, and one step's rate isn't a film's etch rate.", "cluster_smiles": "O[Si:1](O)(O)[O:2][SiH3]", "etchant_smiles": "[OH-:3]", "numbered_atoms": "1 is the centre, 2 leaves it, and 3 or an atom like it attacks. Protons on N, O, S and halogens are free to move, so the names are of the starting forms.", "total_charge": -1, "method": {"search": "A learned potential (OrbMol-v2), with a correction for the solvent that we fitted to DFT, searched at random for the complexes, intermediates and saddles, with protons passing directly or by way of the other molecules. It kept only paths on which the named etchant breaks the named bond, though a water may bind the centre too, and which leave the cluster's other bonds whole. So an attack by another of the molecules, on another bond or on a capping group may be faster. Most of that search ran on a quicker network that we taught to copy the potential, which then refined the lowest. All structures are closed shells, so no path by way of radicals, or of the solid's own electrons and holes, was searched.", "structures_and_vibrations": "B3LYP-D4 in PySCF, in a C-PCM continuum of water with SMD's radii (but at least 2 Å for metals), then converged the lowest candidates, followed each saddle downhill to both its ends by relaxations in short steps, and gave the vibrations, by differences of its forces. Its basis is def2-SVP on H to F, and def2-TZVP on heavier atoms without the main groups' f functions, with diffuse functions on N, chalcogens and halogens. Every structure, vibration and energy here is from DFT or beyond. ", "energies": "Final energies are single points by PySCF, in the def2-TZVPD basis with density fitting, in SMD's continuum of water at 25 °C, with SMD18's radii for Br and I and at least 2 Å for each metal. Elements past Kr have def2's scalar-relativistic core potentials, and there is no other relativity, no spin–orbit coupling and no counterpoise correction. The second continuum is C-PCM, with 1.2 times the van der Waals radii (1.32 Å for H, and at least 2.4 Å for metals) and no surface tensions. The values in a vacuum are on the same structures. There most ions with two or more negative charges don't bind their last electrons, which only the basis holds in. CCSD(T) is a composite estimate of its basis limit in a vacuum, with ωB97M-V's solvation energy added: Hartree–Fock in quadruple zeta, MP2's correlation extrapolated from triple and quadruple zeta (both by PySCF), and Psi4's DLPNO-CCSD(T) less its local MP2 in triple zeta, with its normal cut-offs, but for a tight one on pairs and looser ones on triples. The bases are jun-cc-pV(n+d)Z for H, B to F and Al to Cl, cc-pwCVnZ for the d block, and aug-cc-pwCVnZ less its highest diffuse shell for the heavier p block, with core potentials from Cu on. The d block's outer cores and the heavier p block's d shells are correlated, and other cores are frozen. On 14 small reactions of ours, the local approximation was 0.014 eV (0.6% of their mean size) from canonical CCSD(T) on average, and at most 0.04 eV (3%), and bound every complex a little too weakly.", "charges_and_bond_orders": "Charges, Wiberg's bond orders (both in intrinsic atomic orbitals) and frontier levels are ωB97M-V's in SMD. Atoms are numbered by their lines in that point's own structure, and angles are in degrees.", "free_energies": "A free energy adds to each method's energy the zero-point and thermal terms of a rigid rotor and harmonic oscillator, with Grimme's free-rotor entropy for soft modes, at 1 mol/L. Each state is the lowest arrangement that was found for it, with no symmetry number or entropy of conformers, so values are for one bond. Changes of conformer and of hydrogen bonds, the moves of protons away from an intermediate's centre or within the reactants' and products' complexes, and a metal's uptake of water are all taken to be fast.", "barriers_and_rates": "The barrier is the largest rise in free energy along the path, from the separate reactants, their complex, or any intermediate that is reached before that rise's top. B3LYP-D4, with estimated thermal terms, judges which minima off the path are so reached. But where such a minimum seemed deep enough to raise the barrier, and its way in lay within about 30 kJ/mol of that top, ωB97M-V at 25 °C settles it for all methods. Every method's barrier is along the path that is lowest by ωB97M-V, which needn't be its own lowest. Rates are Eyring's, with no tunnelling or recrossing. The continuum is that of pure water at 25 °C at every temperature, which is a rough stand-in for a hot or concentrated bath, and its own entropy is counted in the energy. Bringing molecules together costs a gas's entropy here, so a barrier from the separate reactants probably grows too fast with temperature, by roughly 15 kJ/mol in 100 K, and these rates give no reliable activation energy."}, "known_errors": "These calculations missed their check against measurements, in every method. On 31 measured rates of molecules in water, ωB97M-V's barriers are 13 kJ/mol (17%) off on average, which is over a hundredfold in rate. It orders 49 of 53 clearly different pairs of molecules' rates rightly, but its differences are about as far off as the measured ones are large. Against 19 etch rates of Si, Ge and their compounds, each taken as one site's barrier, it's 27 kJ/mol (30%) off, and orders only 16 of 21 clear pairs rightly, so it doesn't predict selectivities. Its 22 activation energies are 30 kJ/mol (51%) too low on average. No molecule tested an oxidation, fluoride's attack on Si, or any bond of Si or Ge but Si–O, and nothing tested HfO₂, ZrO₂, a low-k film or any III–V compound but AlN. For Si–O bonds, ωB97M-V's barriers are 13 kJ/mol (19%) too high on average for four methylsiloxanes with H₃O⁺ and OH⁻, but 30 (30%) too low against six etch rates of silica. The continuum alone hydrates a small ion too weakly, so with few waters the separate reactants lie too high, by tens of kJ/mol where there are none, and the levels above them are too low. The barrier can still be much higher, with so little water to carry a proton or hydrate the group that leaves. Water's own path also runs in such a bath, so a barrier above water's doesn't mean that this etchant slows the step. In our own tests, three new searches in place of the one, with an earlier and less thorough way of following them up, moved 102 barriers by 4 kJ/mol (6%) on average, 13 of them by over 10, and by at most 26. Converging and vibrating the structures again in a triple-zeta basis on every atom moved 21 smaller cases' barriers by 1.2 kJ/mol (1.4%) on average, and by at most 4. The forces leave out the grid's response. Adding it, on a finer grid, moved 34 structures' free energies by 0.3 kJ/mol on average (0.4% of a typical barrier), and by at most 3.", "separate_reactants": {"about": "The zero of every level is the cluster alone at 1 mol/L, and the etchant together with its waters at 1 mol/L, each in the continuum.", "cluster": {"centre": "Si2", "centre's_charge": 1.97, "centre's_neighbours": [{"atoms": "Si2–O5", "group": "O(Si), which leaves", "length_ang": 1.618, "bond_order": 0.72, "charge": -1.03, "hydrogen_bonds_accepted": 0}, {"atoms": "Si2–O1", "group": "OH", "length_ang": 1.633, "bond_order": 0.75, "charge": -0.91, "hydrogen_bonds_accepted": 0, "angle_from_the_leaving_atom": 112}, {"atoms": "Si2–O3", "group": "OH", "length_ang": 1.638, "bond_order": 0.75, "charge": -0.92, "hydrogen_bonds_accepted": 0, "angle_from_the_leaving_atom": 105}, {"atoms": "Si2–O4", "group": "OH", "length_ang": 1.633, "bond_order": 0.75, "charge": -0.91, "hydrogen_bonds_accepted": 0, "angle_from_the_leaving_atom": 112}], "highest_filled_eV": -11.136, "lowest_empty_eV": 0.59}, "etchant_with_its_waters": {"molecules": "OH⁻", "highest_filled_eV": -9.125}}, "mechanism": "associative: the centre takes a new group, and the bond breaks afterwards", "lowest_path_found": [{"point": "the reactants' complex", "molecules": "Si₂H₅O₄⁻ + H₂O", "free_energy_at_25_C_kJ_per_mol": {"ωB97M-V": -52.4, "PBE0-D3(BJ)": -56.0, "r²SCAN-D4": -59.7, "LC-ωPBE-D3(BJ)": -50.6, "CCSD(T)": -52.7, "ωB97M-V in C-PCM": -71.6}, "energy_without_thermal_terms_by_ωB97M-V_kJ_per_mol": -91.1, "centre": "Si2", "centre's_charge": 1.87, "centre's_neighbours": [{"atoms": "Si2–O5", "group": "O(Si), which leaves", "length_ang": 1.654, "bond_order": 0.65, "charge": -1.03, "hydrogen_bonds_accepted": 0}, {"atoms": "Si2–O1", "group": "OH", "length_ang": 1.668, "bond_order": 0.69, "charge": -0.94, "hydrogen_bonds_accepted": 0, "angle_from_the_leaving_atom": 100}, {"atoms": "Si2–O3", "group": "OH", "length_ang": 1.668, "bond_order": 0.68, "charge": -0.94, "hydrogen_bonds_accepted": 0, "angle_from_the_leaving_atom": 107}, {"atoms": "Si2–O4", "group": "O", "length_ang": 1.573, "bond_order": 1.04, "charge": -1.16, "hydrogen_bonds_accepted": 1, "angle_from_the_leaving_atom": 115}]}, {"point": "saddle 1", "what": "Between the two ends of its descents, Si2–O7 forms.", "unstable_mode_per_cm": "181i", "that_mode_mostly_changes": ["Si2–O7"], "free_energy_at_25_C_kJ_per_mol": {"ωB97M-V": 0.4, "PBE0-D3(BJ)": 2.6, "r²SCAN-D4": -4.0, "LC-ωPBE-D3(BJ)": 7.1, "CCSD(T)": 4.1, "ωB97M-V in C-PCM": -22.9}, "energy_without_thermal_terms_by_ωB97M-V_kJ_per_mol": -43.1, "centre": "Si2", "centre's_charge": 1.9, "centre's_neighbours": [{"atoms": "Si2–O5", "group": "O(Si), which leaves", "length_ang": 1.658, "bond_order": 0.66, "charge": -1.03, "hydrogen_bonds_accepted": 0}, {"atoms": "Si2–O1", "group": "OH", "length_ang": 1.653, "bond_order": 0.73, "charge": -0.94, "hydrogen_bonds_accepted": 0, "angle_from_the_leaving_atom": 101}, {"atoms": "Si2–O3", "group": "OH", "length_ang": 1.654, "bond_order": 0.72, "charge": -0.94, "hydrogen_bonds_accepted": 0, "angle_from_the_leaving_atom": 101}, {"atoms": "Si2–O4", "group": "OH", "length_ang": 1.657, "bond_order": 0.71, "charge": -0.92, "hydrogen_bonds_accepted": 0, "angle_from_the_leaving_atom": 100}, {"atoms": "Si2–O7", "group": "OH", "length_ang": 2.414, "bond_order": 0.2, "charge": -1.1, "hydrogen_bonds_accepted": 0, "angle_from_the_leaving_atom": 174}]}, {"point": "intermediate 1", "what": "an adduct", "molecules": "Si₂H₇O₅⁻", "free_energy_at_25_C_kJ_per_mol": {"ωB97M-V": -45.5, "PBE0-D3(BJ)": -42.5, "r²SCAN-D4": -49.6, "LC-ωPBE-D3(BJ)": -41.5, "CCSD(T)": -44.5, "ωB97M-V in C-PCM": -69.6}, "energy_without_thermal_terms_by_ωB97M-V_kJ_per_mol": -96.9, "centre": "Si2", "centre's_charge": 1.86, "centre's_neighbours": [{"atoms": "Si2–O5", "group": "O(Si), which leaves", "length_ang": 1.79, "bond_order": 0.52, "charge": -1.05, "hydrogen_bonds_accepted": 0}, {"atoms": "Si2–O1", "group": "OH", "length_ang": 1.696, "bond_order": 0.66, "charge": -0.93, "hydrogen_bonds_accepted": 0, "angle_from_the_leaving_atom": 89}, {"atoms": "Si2–O3", "group": "OH", "length_ang": 1.699, "bond_order": 0.67, "charge": -0.94, "hydrogen_bonds_accepted": 0, "angle_from_the_leaving_atom": 90}, {"atoms": "Si2–O4", "group": "OH", "length_ang": 1.758, "bond_order": 0.57, "charge": -0.98, "hydrogen_bonds_accepted": 0, "angle_from_the_leaving_atom": 178}, {"atoms": "Si2–O7", "group": "OH", "length_ang": 1.699, "bond_order": 0.67, "charge": -0.94, "hydrogen_bonds_accepted": 0, "angle_from_the_leaving_atom": 90}]}, {"point": "saddle 2", "what": "Between the two ends of its descents, Si2–O5 breaks.", "unstable_mode_per_cm": "185i", "that_mode_mostly_changes": ["Si2–O5"], "free_energy_at_25_C_kJ_per_mol": {"ωB97M-V": -23.0, "PBE0-D3(BJ)": -21.9, "r²SCAN-D4": -29.5, "LC-ωPBE-D3(BJ)": -16.7, "CCSD(T)": -20.2, "ωB97M-V in C-PCM": -49.5}, "energy_without_thermal_terms_by_ωB97M-V_kJ_per_mol": -68.1, "centre": "Si2", "centre's_charge": 1.9, "centre's_neighbours": [{"atoms": "Si2–O5", "group": "O(Si), which leaves", "length_ang": 2.323, "bond_order": 0.22, "charge": -1.12, "hydrogen_bonds_accepted": 0}, {"atoms": "Si2–O1", "group": "OH", "length_ang": 1.657, "bond_order": 0.71, "charge": -0.94, "hydrogen_bonds_accepted": 0, "angle_from_the_leaving_atom": 79}, {"atoms": "Si2–O3", "group": "OH", "length_ang": 1.675, "bond_order": 0.67, "charge": -0.94, "hydrogen_bonds_accepted": 0, "angle_from_the_leaving_atom": 176}, {"atoms": "Si2–O4", "group": "OH", "length_ang": 1.659, "bond_order": 0.71, "charge": -0.92, "hydrogen_bonds_accepted": 0, "angle_from_the_leaving_atom": 83}, {"atoms": "Si2–O7", "group": "OH", "length_ang": 1.655, "bond_order": 0.72, "charge": -0.92, "hydrogen_bonds_accepted": 0, "angle_from_the_leaving_atom": 81}]}, {"point": "the products' complex", "molecules": "SiH₄O₄ + SiH₃O⁻", "free_energy_at_25_C_kJ_per_mol": {"ωB97M-V": -48.2, "PBE0-D3(BJ)": -55.9, "r²SCAN-D4": -62.4, "LC-ωPBE-D3(BJ)": -46.0, "CCSD(T)": -46.8, "ωB97M-V in C-PCM": -74.6}, "energy_without_thermal_terms_by_ωB97M-V_kJ_per_mol": -87.0, "centre": "Si2", "centre's_charge": 1.94, "centre's_neighbours": [{"atoms": "Si2–O5", "group": "O(Si), which leaves", "length_ang": 3.226, "bond_order": 0, "charge": -1.1, "hydrogen_bonds_accepted": 2}, {"atoms": "Si2–O1", "group": "OH", "length_ang": 1.643, "bond_order": 0.73, "charge": -0.92, "hydrogen_bonds_accepted": 0}, {"atoms": "Si2–O3", "group": "OH", "length_ang": 1.637, "bond_order": 0.77, "charge": -0.97, "hydrogen_bonds_accepted": 0}, {"atoms": "Si2–O4", "group": "OH", "length_ang": 1.637, "bond_order": 0.77, "charge": -0.97, "hydrogen_bonds_accepted": 0}, {"atoms": "Si2–O7", "group": "OH", "length_ang": 1.643, "bond_order": 0.73, "charge": -0.92, "hydrogen_bonds_accepted": 0}]}], "barrier": {"at_25_C_kJ_per_mol": {"ωB97M-V": 52.8, "PBE0-D3(BJ)": 58.7, "r²SCAN-D4": 55.7, "LC-ωPBE-D3(BJ)": 57.8, "CCSD(T)": 56.8, "ωB97M-V in C-PCM": 48.6}, "range_over_the_methods_kJ_per_mol": 10.1, "that_range_as_percent_of_ωB97M-V's_barrier": 19, "by_ωB97M-V_it_runs": "from the reactants' complex to saddle 1", "its_parts_by_ωB97M-V_kJ_per_mol": {"energy_in_a_vacuum": 13.9, "the_continuum": 34.1, "zero_point_energy": -0.1, "thermal_enthalpy": -3.3, "minus_T_times_entropy": 8.3}, "the_same_rise_by_the_structures'_B3LYP-D4_kJ_per_mol": 67.3}, "rates": [{"celsius": 25, "barrier_by_ωB97M-V_kJ_per_mol": 52.8, "log10_of_the_rate_per_second_with_1_mol_per_L_of_etchant": {"ωB97M-V": 3.5, "PBE0-D3(BJ)": 2.5, "r²SCAN-D4": 3.0, "LC-ωPBE-D3(BJ)": 2.7, "CCSD(T)": 2.8, "ωB97M-V in C-PCM": 4.3}, "log10_of_the_dilute_rate_constant_from_the_separate_reactants_by_ωB97M-V_L_per_mol_s": "so high that the reactants' meeting would limit it"}, {"celsius": 80, "barrier_by_ωB97M-V_kJ_per_mol": 54.0, "log10_of_the_rate_per_second_with_1_mol_per_L_of_etchant": {"ωB97M-V": 4.9, "PBE0-D3(BJ)": 4.0, "r²SCAN-D4": 4.4, "LC-ωPBE-D3(BJ)": 4.1, "CCSD(T)": 4.3, "ωB97M-V in C-PCM": 5.5}}], "net_reaction": {"about": "That bond's reaction with the neutral reagent, between separate molecules in the continuum with no explicit water, each at 1 mol/L but for water, which is pure. Against eight measured equilibria, ωB97M-V's net reactions are 28 kJ/mol (109%) too favourable for the four in which HF replaces a borate's OH, and 6 (47%) off on average for the rest.", "smiles": "O + O[Si](O)(O)O[SiH3] >> O[SiH3] + O[Si](O)(O)O", "free_energy_at_25_C_kJ_per_mol": {"ωB97M-V": 4.7, "PBE0-D3(BJ)": 5.0, "r²SCAN-D4": 3.9, "LC-ωPBE-D3(BJ)": 6.6, "CCSD(T)": 7.1, "ωB97M-V in C-PCM": 5.4}, "energy_without_thermal_terms_by_ωB97M-V_kJ_per_mol": 17.2}, "starts_in_the_search": 11747, "series": ["Si–OSiH₃, with OH or F on the centre, in which what changes is the number of F groups on the centre", "Si–OSiH₃, with OH or OSiH₃ on the centre, in which what changes is the number of OSiH₃ groups on the centre", "Si(OH)₂–OSiH₃, with OH or O⁻ on the centre, in which what changes is the number of O⁻ groups on the centre", "Si(OH)₃ bound to another Si through O, in which what changes is the group that leaves", "Si–OSiH₃, with OH or CH₃ on the centre, in which what changes is the number of CH₃ groups on the centre", "Si–OSiH₃, with OH or H on the centre, in which what changes is the number of H groups on the centre", "Si–OSiH₃, with OH or NH₂ on the centre, in which what changes is the number of NH₂ groups on the centre", "Si(OH)₃ bound to SiH₃ through a bridge, in which what changes is the bridge", "Si(OH)₃–OSiH₃ with each etchant"], "structures_ang": {"the separate cluster": ["O -1.291 1.929 0.038", "Si -0.788 0.436 0.470", "O 0.247 0.451 1.739", "O -2.203 -0.311 0.795", "O 0.019 -0.307 -0.720", "Si 1.414 -0.958 -1.309", "H -0.630 2.605 -0.171", "H -0.037 0.858 2.571", "H -2.192 -1.245 1.052", "H 2.207 0.100 -1.977", "H 2.203 -1.549 -0.201", "H 1.050 -2.008 -2.287"], "the reactants' complex": ["O 0.636 0.179 2.452", "Si -0.229 -0.449 1.171", "O -0.574 -2.041 1.529", "O -1.554 0.310 0.794", "O 0.936 -0.458 -0.003", "Si 1.220 -0.237 -1.600", "O -1.507 2.223 -0.991", "H 0.133 0.325 3.266", "H -1.674 1.791 -1.840", "H -1.520 1.474 -0.312", "H 2.262 -1.202 -2.030", "H -0.011 -0.466 -2.399", "H 1.710 1.140 -1.852", "H 0.172 -2.589 1.814"], "saddle 1": ["O -1.820 -0.024 0.839", "Si -0.395 -0.316 0.056", "O 0.063 -1.897 -0.109", "O -0.018 0.692 -1.203", "O 0.693 0.213 1.190", "Si 2.021 1.158 1.332", "O -2.060 -1.242 -1.426", "H -2.508 -0.346 0.219", "H -0.566 -2.269 -0.762", "H -0.546 0.541 -2.001", "H 3.081 0.739 0.379", "H 2.536 1.024 2.716", "H 1.692 2.584 1.077", "H -2.173 -0.858 -2.308"], "intermediate 1": ["O 0.153 -0.215 -1.552", "Si 0.125 0.866 -0.245", "O 1.534 1.207 0.642", "O 0.470 2.185 -1.356", "O -0.229 -0.512 0.840", "Si -0.338 -2.117 0.635", "O -1.315 1.621 0.245", "H 0.345 0.230 -2.389", "H 1.626 0.599 1.388", "H 0.546 3.041 -0.915", "H 0.912 -2.729 0.102", "H -1.454 -2.522 -0.267", "H -0.601 -2.745 1.960", "H -1.772 1.091 0.913"], "saddle 2": ["O -0.994 -1.837 -0.702", "Si -0.101 -0.549 -1.242", "O -0.074 -0.844 -2.890", "O -0.873 0.919 -1.229", "O -0.027 -0.231 1.059", "Si 0.360 0.928 2.097", "O 1.539 -0.593 -1.029", "H -1.064 -1.772 0.267", "H -0.930 -0.813 -3.338", "H -1.078 1.225 -0.333", "H 0.026 0.582 3.515", "H -0.350 2.222 1.816", "H 1.821 1.271 2.094", "H 1.745 -0.508 -0.084"], "the products' complex": ["O 0.487 -1.074 -3.019", "Si 0.710 -0.317 -1.578", "O -0.452 0.790 -1.260", "O 0.711 -1.359 -0.315", "O -1.198 -0.208 1.020", "Si -1.001 0.537 2.432", "O 2.180 0.368 -1.839", "H -0.335 -1.571 -3.140", "H -0.880 0.568 -0.366", "H 0.005 -1.063 0.354", "H -2.099 1.511 2.738", "H -0.960 -0.409 3.593", "H 0.272 1.326 2.506", "H 2.559 0.901 -1.124"]}, "run_times": ["search by a learned potential (OrbMol-v2) plus a model of solvation, 2 runs (12 to 14 atoms): 74 to 786 s each on 16 vCPUs (AMD EPYC).", "convergence of saddles, with the descents to their ends, by B3LYP-D4 in C-PCM water, in PySCF, 2 runs (14 atoms): 281 to 305 s each on 4 vCPUs (AMD EPYC).", "relaxation of the lowest candidates by B3LYP-D4 in C-PCM water, in PySCF, 8 runs (2 to 14 atoms): 13 to 195 s each on 4 vCPUs (AMD EPYC).", "vibrations by B3LYP-D4 in C-PCM water, in PySCF, 5 runs (14 atoms): 96 to 210 s each on 16 vCPUs (AMD EPYC, Intel Xeon).", "vibrations by B3LYP-D4 in C-PCM water, in PySCF, 5 runs (2 to 12 atoms): 4 to 177 s each on 4 vCPUs (AMD EPYC).", "search by a learned potential (OrbMol-v2) plus a model of solvation, 4 runs (2 to 9 atoms): 10 to 208 s each on 4 vCPUs (AMD EPYC).", "def2-TZVPD single points in PySCF, in four functionals in SMD water, and in ωB97M-V also in C-PCM and a vacuum, 10 runs (2 to 14 atoms): 11 to 237 s each on 4 vCPUs (AMD EPYC, Intel Xeon)."]}